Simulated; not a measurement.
{"formula": "Ca2CoRhO6", "space_group": "P-1", "property": "surface energy and work function", "of": {"face": "(0 1 0)", "terminations": ["Ca, with O at 0.09 Å beneath it as cut", "O, with Rh at 0.73 Å beneath it as cut"]}, "method": {"name": "r²SCAN on a slab", "program": "dft", "known_error": "In our r²SCAN tests on four faces of Fe and Ni, work functions were 0.25 to 1.0 eV too low, and Fe's mean surface energy matched measurement; other magnets' are untested."}, "notes": ["The slab was started in the crystal's magnetic order, and no other was tried at the face.", "The surface stress is rough: in our test on one face of a metal, it went from 0.8 to 1.9 N/m with the mesh and the thickness.", "The moments are sizes, for each element's outermost atoms, however deep those lie. Each is within a sphere whose radius is about 0.4 of its atom's shortest bond, so a change in that bond at the face changes the value by that alone.", "The cut breaks 20.6 Ca–O (2.26 to 2.85 Å), 8.2 Rh–O (1.97 Å) and 4.1 Co–O (1.89 Å) bonds per nm², for the two new faces together.", "The slab's two sides differ, so its energy and stress are their means, and any pair of numbers is in the order of the terminations.", "The slab's atoms weren't shaken in DFT, so any distortion that orders the orbitals at the face may have been missed. In our tests with a U on six faces whose ions have a choice of orbitals, shaking lowered two surface energies, by 12 and 23%.", "The slab is bare and stoichiometric. A learned potential (PET-OMat) chose its cut and starting positions, from which r²SCAN relaxed it, with its middle held. A reconstruction may have been missed, and no other thickness was tried.", "The remaining notes are on the crystal's structure and ground state.", "Without a U, r²SCAN can turn an insulating oxide or halide with moments into a metal.", "r²SCAN can give a metal moments that are too large, or that the real one lacks, and can choose the wrong order."], "caution": "Some of these results are doubtful; see the notes after them.", "structure": {"cell": {"a": 5.244, "b": 5.387, "c": 5.281, "alpha": 120.89, "beta": 118.61, "gamma": 89.69}, "sites": [["Ca", "2i", 0.2574, 0.7618, 0.5134], ["Co", "1a", 0, 0, 0], ["Rh", "1e", 0.5, 0.5, 0], ["O", "2i", 0.1525, 0.6661, 0.9054], ["O", "2i", 0.3165, 0.2167, 0.0429], ["O", "2i", 0.2719, 0.1719, 0.488]], "relaxed_in": "r²SCAN", "starting_structure": "a calculated one from the Alexandria database", "slab": {"atoms": 30, "thickness_A": 13.1, "surface_cell": {"a": 5.24, "b": 5.28, "gamma": 61.4}}}, "values": {"mean_surface_energy_J_per_m2": 1.42, "work_function_eV": [3.97, 5.99], "mean_tensile_surface_stress_averaged_over_directions_N_per_m": 0.0, "outer_atoms_move_out_from_slab_middle_A": [{"Ca": -0.11}, {"O": 0.87}], "moment_within_spheres_of_topmost_atoms_μB": [{"Co": 1.96, "Rh": 0.57}, {"Co": 0.04, "Rh": 0.02}], "their_moment_within_spheres_in_the_crystal_μB": [{"Co": 0.47, "Rh": 0.62}, {"Co": 0.47, "Rh": 0.62}]}, "ground_state": {"method": "r²SCAN", "program": "dft", "energy_above_hull_meV_per_atom": 89, "magnetic_order": "ferromagnetic"}, "notes_on_the_results": {"notes": ["Relaxing moves O atoms by up to 1.8 Å, so the values are of a face that has rearranged, and may no longer end as it was cut.", "In r²SCAN+U (U = 2.3 eV on Co) the crystal is a metal. Here it's relaxed and cut without the U, which our slabs keep only for closed shells, or for magnets with a clear gap. The slab's d or f electrons may still have settled in other orbitals than the crystal's, which isn't checked directly.", "Another cut of this face gives 1.2 J/m².", "The remaining notes are on the crystal's structure and ground state.", "The ground state leaves out spin–orbit coupling, which is strong on Rh, and can change or remove the moments, and with them the order and any gap."]}, "run_times": {"this_property": ["The learned potential PET-OMat, first guess at the structure, which DFT may not use (10 atoms): 10 s on 4 vCPUs (Intel Xeon).", "The learned potential PET-OMat, screening and relaxations of candidate slabs, 4 runs (at most 96 atoms): from 2.0 min (1 face) to 11 min (13 faces) on 16 vCPUs (AMD EPYC), summing to 18 min.", "r²SCAN relaxation in a fixed cell, 4 runs (spin-polarised, cell with vacuum): from 3.2 min (30 atoms, 49 k-points, 10 steps) to 12 min (60 atoms, 28 k-points, 7 steps) on 16 vCPUs, summing to 26 min.", "r²SCAN single point, 8 runs (spin-polarised): from 51 s (10 atoms, 2,200 k-points) to 4.6 min (60 atoms, 66 k-points, cell with vacuum) on 16 vCPUs, summing to 21 min.", "Together these used 17 vCPU-hours.", "These runs were for 4 cuts of its faces together."]}}